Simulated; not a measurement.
{"title": "Ligand exchange on a hydrogen-ended face, on Si(100)-(2×1), with one H on each dimer atom: Pd(hfac)₂ binds at Si–H and loses hfac as Hhfac", "sort": "ligand exchange on a hydrogen-ended face", "process": "Steps of this sort occur in a precursor's half-cycle of atomic layer deposition. These molecules and this surface are one of many combinations that were calculated for comparison, and need not be a working process.", "equation": "Si–H* + Pd(hfac)₂ → Si–Pd(hfac)* + Hhfac", "notation": "A star marks what is bound to the surface. hfac is hexafluoroacetylacetonato.", "surface": "Si(100)-(2×1), with one H on each dimer atom", "molecules": ["Pd(hfac)₂, bis(hexafluoroacetylacetonato)palladium", "Hhfac, hexafluoroacetylacetone (enol)"], "series": [{"series": "on several surfaces: Pd(hfac)₂ binds at X–H and loses hfac as Hhfac", "what_changes": "the surface", "here": "Si(100)-(2×1), with one H on each dimer atom"}, {"series": "on Si(100)-(2×1), with one H on each dimer atom: M(hfac)₂ binds at Si–H and loses hfac as Hhfac", "what_changes": "the central atom M", "here": "Pd"}, {"series": "on Si(100)-(2×1), with one H on each dimer atom: PdL₂ binds at Si–H and loses L as HL", "what_changes": "the ligand L", "here": "hfac"}], "method": {"slab": "The slab was cut from the bulk crystal, with 7 atomic layers and an H-capped back. The lowest 2 layers and their H are held. The cell has r²SCAN+rVV10's own lattice constants. This is the flat monohydride, whereas a wafer that was last cleaned in HF is rougher and richer in H. For this record DFT relaxed all but the 32 held atoms of the slab's 80 (Si₅₆H₂₄), in a periodic cell of 10.87 by 10.87 Å at 90° (1.18 nm²) that is 30 Å high. Any DFT that went into making the slab beforehand, as for its lattice constants, was done in our DFT code, another plane-wave PAW code.", "dft": "Plane-wave PAW DFT in VASP 6.6.1, with a cutoff of 500 eV, a 2×2 mesh of k-points shifted from Γ by 0.5 and 0.5 of a step, Gaussian smearing of 0.01 eV and a dipole correction. Each gas is one molecule in a box, at the same cutoff. The PAW datasets are VASP's C_GW_new, F_GW_new, H_GW, O_GW_new, Pd_sv_GW and Si, whose projectors are applied in real space on slabs. Structures were converged on r²SCAN+rVV10's own forces, to 0.03 eV/Å unless a doubt says otherwise, by our optimiser, in which a learned potential only chooses the next point. Each energy is then a single point from a fresh start, with its total moment held at a whole number. Where a closed shell on a slab had orbitals that polarise easily, or a narrow gap, a start with opposed moments was tried too, and a triplet if that won, if the gap was narrow or, in r²SCAN+rVV10, if one atom had filled and empty levels close together. A molecule with a small gap was tried at other total moments. Other methods began from r²SCAN+rVV10's moments, and on a slab kept an open shell's total. The lowest state is given, and that search can miss a lower one. The values in HSE06-D3(BJ), rev-vdW-DF2 and RPBE are such single points on r²SCAN+rVV10's structures, and not those methods' own minima or saddles. RPBE has no dispersion term, so can put a state that dispersion binds, as it does a large adsorbed molecule, far too high. Short launches in RPBE start each run, seed its spins, and print the charges of r²SCAN+rVV10's orbitals, which they then hold still. Their energies and forces, of which VASP can warn, aren't used.", "search": "Paths were searched with the potential PET-MAD (PET-MAD-S 1.6, learned from r²SCAN without spin), with D3(BJ) added. From 2 choices of reacting atoms it relaxed 224 poses with the bonds half made, tried to climb from 43 of them to saddles, and drove the bonds from 20 other starts, and found 36 paths, repeats included. A second learned potential made 187 further searches for saddles and relaxed 200 poses of the adsorbed gas. 5 of the lowest paths were then tried in DFT. A path, or another reaction altogether, may exist."}, "known_errors": ["This sort of step hasn't been checked against measurements. Where 17 of our saddles' energies from the gas were set against experiments, mostly for small molecules on silicon and metals, r²SCAN+rVV10 was off by 0.38 eV on average (70% of their mean size), and too low in 16. On the same structures the error was 0.30 eV (55%) in rev-vdW-DF2, 0.28 eV (51%) in RPBE. These checks, and any counts of repeated searches, are from calculations in our DFT code, another code. On our DFT code's structures for 81 cases, VASP's barriers and energies differed from that code's by a mean 0.016 eV in r²SCAN+rVV10 (1.4% of their mean size), by 0.009 eV or less in HSE06-D3(BJ) and RPBE (under 1%), and by 0.031 eV in rev-vdW-DF2 (3%). In the 38 quickest of 64 cases that were repeated whole, r²SCAN+rVV10's values differed by a median 0.013 eV (1%). But three of those searches ended with another path or site, and had values up to fourfold, or 1.5 eV, apart.", "In 97 random steps of this kind, searched with one potential, a second search with twice the tries found a path more than 0.1 eV lower, or one with no barrier, in 16, where barriers averaged 0.9 eV. Three slower ones hadn't ended, and neither search can find a mechanism that wasn't among its routes.", "In our DFT code, a finer k-mesh moved barriers and reaction energies by under 0.01 eV on average (under 1%), and by 0.17 eV at most.", "Energies are electronic ones, extrapolated to no smearing, with no zero-point, thermal or entropy terms and no spin–orbit coupling. They hold for this slab and coverage, and the slab's size wasn't varied for this case."], "doubts": ["Some of these results are doubtful; see the notes after them."], "reacting_bonds": {"where_the_product's_search_began": "at a SiH bonded to three Si, with that group's own hydrogen", "bonds_to_form": ["H79–O87", "Pd81–Si55"], "bonds_to_break": ["Si55–H79"], "bonds_free_to_break_or_stay": ["Pd81–O87", "Pd81–O94"]}, "outcome": "No path for this step was found, so the barrier is unknown. One search ended thus: “The search hadn't ended after 283 DFT calculations.” The surface after the step is the product that the potential put first, relaxed by DFT. The lowest product found is another.", "values": [{"quantity": "barrier", "definition": "No path was found.", "eV": null}, {"quantity": "adsorption energy", "definition": "The energy of the adsorbed complex less that of the reactants apart. It's negative where the gas binds, before it reacts. Only places near the reacting sites were searched.", "eV": {"r²SCAN+rVV10": -0.88, "HSE06-D3(BJ)": -0.8, "rev-vdW-DF2": -0.77, "RPBE": 0.64}, "agreement": "The slab's 3 methods with dispersion agree on the sign, and span 0.11 eV, or 12% of r²SCAN+rVV10's value. RPBE, without dispersion, has the opposite sign to r²SCAN+rVV10."}, {"quantity": "reaction energy", "definition": "The energy of the products apart less that of the reactants apart. It's negative where the step releases energy.", "eV": {"r²SCAN+rVV10": -0.4, "HSE06-D3(BJ)": -0.71, "rev-vdW-DF2": -0.47, "RPBE": 0.05}, "agreement": "The slab's 3 methods with dispersion agree on the sign, and span 0.31 eV, or 77% of r²SCAN+rVV10's value. RPBE, without dispersion, has the opposite sign to r²SCAN+rVV10."}, {"quantity": "reaction energy to the lowest product found", "definition": "The same equation's energy, to the lowest product of a separate search over sites and conformers, which a learned potential proposed and DFT relaxed. No path to that product was calculated. This case's series take this value. Its route or site, before it relaxed: at a SiH bonded to three Si, with that group's own hydrogen. In it Si55 is bonded to Si47, Si42, Pd81 and Si54; Pd81 is bonded to O94, O87, Si55, Si47 and Si56. It's the lower of the two in r²SCAN+rVV10, but in HSE06-D3(BJ) the product of the plain reaction energy lies lower.", "eV": {"r²SCAN+rVV10": -0.46, "HSE06-D3(BJ)": -0.67, "rev-vdW-DF2": -0.54, "RPBE": 0.04}, "agreement": "The slab's 3 methods with dispersion agree on the sign, and span 0.21 eV, or 46% of r²SCAN+rVV10's value. RPBE, without dispersion, has the opposite sign to r²SCAN+rVV10."}], "notes": ["HSE06-D3(BJ)'s exact exchange is on VASP's coarser grid (PRECFOCK = Fast). "], "states": {"about": "All of these are r²SCAN+rVV10's, unless a key names another method. An atom's number is its place in the cell, and a bonded neighbour is any atom within about 1.3 times the sum of the covalent radii, which at a saddle can be a mere contact. Energies count from the surface before the step, with any arriving gas far away. Stiff vibrations are the harmonic ones above 1300 cm⁻¹, of the atoms around the reacting bonds alone. A slab's gap and edges are those of the whole thin slab at its k-points, surface states and underside included, so they aren't the material's own. Those points omit Γ, so they can overstate even the slab's gap, and serve only to compare states. Where a molecule has no bound empty level, its LUMO is a state of its box. The dipole is the whole cell's, and is positive where its positive end is on top. Bader's charges are left out where their basins were doubtful, and on a slab with covalent bonds between like atoms, where their signs can mislead. Hirshfeld's are on another scale, and are usually several times smaller. ", "in_order": [{"state": "the surface before the step", "is": "a minimum", "lengths_Å": {"Si55–H79": 1.49}, "stiff_vibrations_per_cm": [2152, 2159], "bonded_neighbours_Å": {"Si55": "H79 1.49, Si47 2.35, Si42 2.36, Si54 2.41", "H79": "Si55 1.49"}, "hirshfeld_charges_e": {"Si55": 0.07, "H79": -0.07}, "gap_eV": {"r²SCAN+rVV10": 1.69, "HSE06-D3(BJ)": 2.12}, "band_edges_from_the_vacuum_eV": {"r²SCAN+rVV10": {"highest_filled": -5.26, "lowest_empty": -3.56}, "HSE06-D3(BJ)": {"highest_filled": -5.5, "lowest_empty": -3.38}}, "dipole_e_Å": 0.04}, {"state": "the arriving gas", "is": "a molecule of PdC₁₀H₂O₄F₁₂", "lengths_Å": {"Pd81–O87": 1.98, "Pd81–O94": 1.98}, "stiff_vibrations_per_cm": [1472, 1586], "bonded_neighbours_Å": {"Pd81": "O87 1.98, O108 1.98, O101 1.98, O94 1.98", "O87": "C86 1.26, Pd81 1.98", "O94": "C89 1.26, Pd81 1.98"}, "hirshfeld_charges_e": {"O87": -0.2, "O94": -0.2}, "homo_lumo_gap_eV": {"r²SCAN+rVV10": 2.76, "HSE06-D3(BJ)": 3.84}}, {"state": "the adsorbed complex", "is": "a minimum off the path, the lowest that was found with the gas whole, which may lie at another site", "energy_eV": -0.88, "lengths_Å": {"Pd81–O87": 1.98, "Pd81–O94": 1.98, "C89–H80": 2.37, "C90–H80": 2.7}, "stiff_vibrations_per_cm": [1475, 1589, 2143, 2155], "bonded_neighbours_Å": {"H80": "Si56 1.49", "Pd81": "O94 1.98, O87 1.98, O108 1.98, O101 1.98", "O87": "C86 1.26, Pd81 1.98", "C89": "O94 1.26, C88 1.39, C90 1.54", "C90": "F92 1.33, F93 1.35, F91 1.35, C89 1.54", "O94": "C89 1.26, Pd81 1.98"}, "hirshfeld_charges_e": {"H80": -0.09, "O87": -0.2, "C89": 0.09, "C90": 0.28, "O94": -0.19}, "gap_eV": {"r²SCAN+rVV10": 1.26, "HSE06-D3(BJ)": 1.85}, "dipole_e_Å": 0.04}, {"state": "the surface after the step", "is": "a minimum", "lengths_Å": {"Pd81–Si55": 2.2}, "stiff_vibrations_per_cm": [2170], "bonded_neighbours_Å": {"Si55": "Pd81 2.20, Si47 2.32, Si54 2.39, Si42 2.45", "Pd81": "O108 2.10, O101 2.19, Si55 2.20, Si42 2.40"}, "hirshfeld_charges_e": {"Si55": 0.03}, "gap_eV": {"r²SCAN+rVV10": 1.03, "HSE06-D3(BJ)": 1.53}, "band_edges_from_the_vacuum_eV": {"r²SCAN+rVV10": {"highest_filled": -5.79, "lowest_empty": -4.76}, "HSE06-D3(BJ)": {"highest_filled": -6.11, "lowest_empty": -4.58}}, "dipole_e_Å": -0.4, "other_bonds_since_the_reactants": "Si42–Pd81 formed"}, {"state": "the leaving gas", "is": "a molecule of C₅H₂O₂F₆", "lengths_Å": {"H79–O87": 1.01}, "stiff_vibrations_per_cm": [1387, 1545, 1664, 2863], "bonded_neighbours_Å": {"H79": "O87 1.01", "O87": "H79 1.01, C86 1.31", "O94": "C89 1.23"}, "hirshfeld_charges_e": {"H79": 0.13, "O87": -0.14, "O94": -0.19}, "homo_lumo_gap_eV": {"r²SCAN+rVV10": 3.75, "HSE06-D3(BJ)": 4.66}}]}, "structures": {"about": "Positions in Å of the reacting groups and the atoms that hold them, with the vacuum along +z. The slab is periodic in its plane, so two bonded atoms may be printed a cell apart. The minima and saddles are r²SCAN+rVV10's.", "the surface before the step": "Si42 6.87 9.44 13.72; Si47 9.59 12.15 13.72; Si54 10.36 8.66 14.94; Si55 8.66 10.36 14.94; H79 8.29 10.74 16.33", "the surface after the step": "Si42 6.71 9.44 13.81; Si47 9.64 12.17 13.64; Si54 10.45 8.63 14.94; Si55 8.78 10.34 14.77; Pd81 6.94 10.48 15.96; F96 3.76 9.62 19.96; C97 3.47 10.13 18.75; F98 2.56 11.11 18.93; F99 2.90 9.17 18.03; C100 4.75 10.68 18.07; O101 5.00 10.22 16.93; C102 5.46 11.62 18.82; C103 6.69 12.15 18.44; C104 7.29 13.28 19.30; F105 8.55 13.01 19.64; F106 6.60 13.52 20.42; F107 7.29 14.43 18.58; O108 7.42 11.86 17.47; H109 5.03 11.95 19.76"}, "notes_on_the_results": {"doubts": ["In the adsorbed complex the molecule comes within 2.4 Å of its periodic image, so the values are those of a crowded layer."]}, "run_times": ["search for the step's paths with the learned potential PET-MAD and D3(BJ) (109 atoms): 7,450 s on 16 vCPUs (AMD EPYC).", "first guesses at the step's saddles with the learned potential PET-MAD and D3(BJ) (109 atoms): 439 s on 16 vCPUs (AMD EPYC).", "searches for saddles and their ends with a learned potential, and not DFT, 3 runs (109 atoms): 38 to 620 s each on one shared H100.", "turning groups about their bonds, with no energies: 4 s on 4 vCPUs (AMD EPYC).", "relaxations with a learned potential, and not DFT, 2 runs (94 to 109 atoms): 28 to 66 s each on one shared H100.", "checks of the proposed structures with the learned potential PET-MAD and D3(BJ), 2 runs (109 atoms): 90 to 373 s each on 8 vCPUs (AMD EPYC, Intel Xeon).", "r²SCAN+rVV10 relaxation in VASP, with the learned potential PET-MAD choosing the steps, 9 runs (80 to 109 atoms): 344 to 4,906 s each on 32 vCPUs (AMD EPYC, Intel Xeon).", "r²SCAN+rVV10 single point in VASP, after a rough start in RPBE, 9 runs (80 to 109 atoms): 262 to 2,458 s each on 32 vCPUs (AMD EPYC, Intel Xeon).", "r²SCAN+rVV10 relaxation of a molecule in VASP, with the learned potential PET-MAD choosing the steps, 6 runs (15 to 29 atoms): 182 to 4,992 s each on 8 vCPUs (AMD EPYC, Intel Xeon).", "r²SCAN+rVV10 single point of a molecule in VASP, after a rough start in RPBE, 3 runs (15 to 29 atoms): 320 to 1,504 s each on 8 vCPUs (AMD EPYC, Intel Xeon).", "r²SCAN+rVV10 search for saddles and their ends in VASP, with the learned potential PET-MAD choosing the steps (109 atoms): 86,884 s on 32 vCPUs (AMD EPYC).", "search for the lowest product with the learned potential PET-MAD and D3(BJ) (109 atoms): 577 s on 16 vCPUs (AMD EPYC).", "rev-vdW-DF2 single point in VASP, after a rough start in RPBE, 4 runs (80 to 109 atoms): 260 to 1,807 s each on 16 vCPUs (AMD EPYC, Intel Xeon).", "RPBE single point in VASP, after a rough start in RPBE, 4 runs (80 to 109 atoms): 128 to 1,315 s each on 16 vCPUs (AMD EPYC, Intel Xeon).", "HSE06-D3(BJ) single point in VASP, after a rough start in RPBE, 4 runs (80 to 109 atoms): 1,343 to 7,958 s each on 32 vCPUs (AMD EPYC, Intel Xeon).", "rev-vdW-DF2 single point of a molecule in VASP, after a rough start in RPBE, 2 runs (15 to 29 atoms): 461 to 1,145 s each on 8 vCPUs (AMD EPYC).", "RPBE single point of a molecule in VASP, after a rough start in RPBE, 2 runs (15 to 29 atoms): 116 to 1,206 s each on 8 vCPUs (AMD EPYC, Intel Xeon).", "HSE06-D3(BJ) single point of a molecule in VASP, after a rough start in RPBE, 2 runs (15 to 29 atoms): 58 to 1,752 s each on 8 vCPUs (Intel Xeon).", "r²SCAN+rVV10 force constants by finite differences in VASP, 3 runs (80 to 109 atoms): 3,316 to 12,061 s each on 32 vCPUs (AMD EPYC).", "r²SCAN+rVV10 force constants by finite differences in VASP, 2 runs (15 to 29 atoms): 2,114 to 9,016 s each on 8 vCPUs (AMD EPYC)."]}